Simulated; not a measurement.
{"formula": "Mn2Sb3O5I3", "space_group": "P-1", "property": "relaxed structure and formation energy", "method": {"name": "r²SCAN+U+rVV10 (U = 1.7 eV on Mn)", "program": "our DFT code", "known_error": "On oxides and halides with a U in our tests, it missed measured formation enthalpies by 0.03 eV per atom and volumes by 2% on average. Its competing phases and elements may have used any of our builds. Put on one zero, their energies agreed within 0.13 meV per atom in nine of ten, but about one magnetic run in fifty ended in another state."}, "notes": ["The values with spin–orbit coupling rest on a further run, with no atom moved and the spins started along c. All the others leave it out. In our tests on six compounds, our DFT code and VASP differed by 0.01 eV per atom on average in the coupling's effect on the formation energy.", "The hull is built from a list of measured and predicted phases of these elements, in the same method. Most of those were relaxed by a learned potential and then loosely by DFT, which in a few left the potential's cell as it was.", "The energies of the metals with a U, and of O₂, F₂ and Cl₂, each have a shift that is fitted to measured formation enthalpies.", "A label such as Mn1 counts that element's sites, in the structure's order.", "Our list of phases has no other structure of this formula, so none was compared.", "In our tests on oxides of divalent Mn or Ni, the gap in r²SCAN with a U was mostly too narrow, by up to 1.8 eV.", "r²SCAN+U+rVV10 can choose the wrong magnetic order, or give one to a crystal that really has none."], "values": {"formation_energy_eV_per_atom": -1.353, "energy_above_hull_meV_per_atom": 0, "band_gap_eV": 2.08, "gap_is_direct": false, "least_direct_gap_eV": 2.12, "density_g_per_cm3": 5.19, "volume_Å3_per_atom": 23.04, "magnetic_order": "antiferromagnetic", "kind_of_order_is_decided_in_this_method": true, "net_moment_μB_per_formula_unit": 0.0, "formation_energy_with_spin_orbit_eV_per_atom": -1.339, "band_gap_with_spin_orbit_eV": 2.02, "dimensions_of_bonding": 1, "is_polar": false, "nearest_neighbours_Å": {"Sb–O": 1.98, "Mn–O": 2.05, "Mn–I": 2.94}, "neighbours": {"Mn1": "6 O (5 at 2.12 to 2.34 and 1 at 2.68 Å) and 1 I at 3.07 Å", "Mn2": "3 O (1 at 2.05, 1 at 2.06 and 1 at 2.21 Å) and 3 I (1 at 2.94, 1 at 2.96 and 1 at 2.99 Å) [MnO₃I₃ octahedron, angles 78 to 102°]", "Sb1": "3 O (1 at 2.03, 1 at 2.04 and 1 at 2.06 Å), 2 Sb at 3.20 and 3.55 Å, 3 I (1 at 3.40, 1 at 3.47 and 1 at 3.61 Å) and 2 Mn at 3.44 and 3.52 Å [1 more I at 3.79 Å]", "Sb2": "3 O (1 at 1.98, 1 at 2.01 and 1 at 2.03 Å), 1 Mn at 3.27 Å and 2 I at 3.41 and 3.52 Å [1 more I at 3.94 Å]", "Sb3": "3 O (1 at 2.00, 1 at 2.02 and 1 at 2.09 Å) and 1 I at 3.18 Å [SbO₃I, all to one side, with angles of 77 to 150°; 3 more I at 3.77 to 3.86 Å]", "O1": "2 Sb at 2.06 and 2.09 Å and 2 Mn at 2.06 and 2.25 Å", "O2": "1 Sb at 1.98 Å and 3 Mn (1 at 2.12, 1 at 2.21 and 1 at 2.30 Å)", "O3": "2 Sb at 2.03 Å (122° apart) and 2 Mn at 2.34 and 2.68 Å", "O4": "2 Sb at 2.00 and 2.01 Å and 1 Mn at 2.16 Å", "O5": "2 Sb at 2.02 and 2.04 Å and 1 Mn at 2.05 Å", "I1": "1 Mn at 2.99 Å and 1 Sb at 3.40 Å (Mn–I–Sb 67°)", "I2": "2 Mn at 2.96 and 3.07 Å (74° apart) and 3 Sb (1 at 3.47, 1 at 3.52 and 1 at 3.61 Å)", "I3": "1 Mn at 2.94 Å and 2 Sb at 3.18 and 3.41 Å"}, "shortest_distances_of_other_pairs_Å": {"Mn–Mn": 3.29}, "lowest_mixture_of_other_formulas": [{"formula": "Mn3Sb5O9I3", "space_group": "P-1", "share_of_atoms": 0.855, "formation_energy_eV_per_atom": -1.473, "structure_is_from": "the Materials Project"}, {"formula": "MnI2", "space_group": "P-3m1", "share_of_atoms": 0.077, "formation_energy_eV_per_atom": -0.848, "structure_is_from": "the Materials Project"}, {"formula": "SbI3", "space_group": "R-3", "share_of_atoms": 0.068, "formation_energy_eV_per_atom": -0.367, "structure_is_from": "the Materials Project"}], "energy_above_that_mixture_meV_per_atom": -4}, "structure": {"cell": {"a": 6.406, "b": 9.617, "c": 10.262, "alpha": 95.89, "beta": 107.2, "gamma": 92.39}, "sites": [["Mn", "2i", 0.2192, 0.417, 0.5002], ["Mn", "2i", 0.2493, 0.708, 0.7589], ["Sb", "2i", 0.2118, 0.434, 0.166], ["Sb", "2i", 0.2663, 0.7319, 0.4126], ["Sb", "2i", 0.2736, 0.1397, 0.2873], ["O", "2i", 0.0864, 0.3128, 0.2829], ["O", "2i", 0.1511, 0.6291, 0.5378], ["O", "2i", 0.356, 0.5413, 0.3545], ["O", "2i", 0.416, 0.2451, 0.4738], ["O", "2i", 0.4167, 0.2759, 0.1968], ["I", "2i", 0.1926, 0.8044, 0.0317], ["I", "2i", 0.2513, 0.4088, 0.8034], ["I", "2i", 0.2629, 0.9874, 0.6686]], "relaxed_in": "r²SCAN+U+rVV10 (U = 1.7 eV on Mn)", "before_relaxation": {"source": "a calculated one from the Materials Project", "space_group": "P-1", "cell": {"a": 6.423, "b": 9.898, "c": 10.357, "alpha": 97.47, "beta": 106.39, "gamma": 91.96}, "sites": [["Mn", "2i", 0.2169, 0.4188, 0.4965], ["Mn", "2i", 0.2426, 0.7047, 0.7617], ["Sb", "2i", 0.2194, 0.4324, 0.168], ["Sb", "2i", 0.2674, 0.7249, 0.4184], ["Sb", "2i", 0.2821, 0.1471, 0.2843], ["O", "2i", 0.0911, 0.3139, 0.2804], ["O", "2i", 0.1508, 0.6255, 0.541], ["O", "2i", 0.3545, 0.5377, 0.3572], ["O", "2i", 0.4155, 0.2511, 0.471], ["O", "2i", 0.4267, 0.28, 0.1979], ["I", "2i", 0.1885, 0.7936, 0.0339], ["I", "2i", 0.246, 0.4121, 0.7956], ["I", "2i", 0.2557, 0.9761, 0.674]]}}, "notes_on_the_results": {"notes": ["DFT reaches this structure both by itself and after a learned potential has taken the relaxation's first steps. No distortion of lower symmetry was looked for, except any that an order of spins or orbitals brings, so the crystal may be unstable against one.", "Through its 6 O and 1 I, Mn1 shares edges with 4 Mn and 6 Sb, and a corner with 1 Sb. Through its 3 O and 3 I, Mn2 shares a face with 1 Sb, edges with 2 Mn and 3 Sb, and corners with 2 Sb. Through its 3 O and 3 I, Sb1 shares a face with 1 Mn, edges with 3 Mn and 2 Sb, and corners with 1 Mn and 3 Sb (Sb–I–Sb 130 to 148°). Through its 3 O and 2 I, Sb2 shares edges with 4 Mn and 2 Sb, and corners with 1 Mn and 1 Sb (Sb–I–Sb 148°). Through its 3 O and 1 I, Sb3 shares edges with 2 Mn and 2 Sb, and a corner with 1 Mn.", "The strongest bonds, judged by their lengths, form chains, and the shortest contact between those is O–I at 3.62 Å.", "The formation energy is relative to Mn's fitted energy, rhombohedral Sb, O₂'s fitted energy and solid I₂.", "Occupations of the d shells' natural orbitals, out of 1 for each spin, with U = 1.7 eV on Mn: Mn1, majority 1.00 × 2, 0.99 × 2, 0.98 and minority 0.09, 0.06, 0.04, 0.03, 0.02; Mn2, majority 1.00 × 3, 0.99, 0.97 and minority 0.11, 0.09, 0.03, 0.02 × 2.", "The band gap is indirect, from the zone-boundary point k = (0.5, 0, 0) to a point near k = (−0.45, 0.2, 0.17). At their nearest, the two edges' k-points lie 0.20 Å⁻¹ apart. The least direct gap lies at a point near k = (−0.45, 0.19, 0.11). Here k is in the reciprocal axes of the conventional cell."]}, "run_times": {"relaxation_and_ground_state": ["The learned potential PET-OMat, first guess at the structure, which DFT may not use (26 atoms): 13 s on 4 vCPUs (AMD EPYC).", "Our DFT code, r²SCAN+U+rVV10 single point, 39 runs (spin-polarised): from 11 s (26 atoms, 16 k-points, light settings) to 28 s (52 atoms, 12 k-points, light settings) on 16 vCPUs (AMD EPYC), summing to 12 min.", "Our DFT code, r²SCAN+U+rVV10 relaxation, 6 runs (26 atoms, spin-polarised): from 25 s (16 k-points, 2 steps) to 2.5 min (72 k-points, 5 steps) on 16 vCPUs (AMD EPYC), summing to 7.3 min.", "Our DFT code, r²SCAN+U+rVV10 single point with band energies, 4 runs (26 atoms, spin-polarised): from 29 s (12 k-points, bands at 14 k-points) to 2.7 min (72 k-points, bands at 85 k-points) on 16 vCPUs (AMD EPYC), summing to 7.1 min.", "Our DFT code, r²SCAN+U+rVV10+SOC single point with band energies (26 atoms, 12 k-points, bands at 14 k-points): 87 s on 16 vCPUs (AMD EPYC).", "Together these used 7.4 vCPU-hours."]}}